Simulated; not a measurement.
{"material": "amorphous Hf₀.₈Zr₀.₂O₁.₇₁N₀.₁₉ on GaN", "family": "amorphous insulators on GaN and silicon carbide", "design": {"channel": "GaN", "host": "Hf", "guest": "Zr", "share": 0.2, "nitrogen": 0.1}, "what": "one cell of amorphous Hf₀.₈Zr₀.₂O₁.₇₁N₀.₁₉", "formula": "Hf28Zr7N6O61", "method": "Quenched from the melt with the learned potential PET-MAD, which also gave the vibrations, and relaxed with its cell in r²SCAN (our DFT code). The gap with vibrations is from one snapshot, so its difference from the gap at rest is noisy. A gap is at Γ. It passes over one filled level for every 20 anions, and up to as many empty ones that are spread over fewer than ten atoms. The optical permittivity is from r²SCAN in VASP.", "check_against_measurements": {"summary": "Barriers for holes were compared with 18 photoemission values from three groups, mostly of simple oxides on GaN. A change of insulator within one group's values was 0.63 eV off, against 1.03 eV for predicting no change, but among the metal oxides alone it was hardly better than predicting no change. Barriers for electrons failed the same check (1.6 eV off, no better than no change), and oxynitrides, the interface's own dipole and the other properties are unchecked.", "properties": {"barrier for holes": {"bar": "missed, with an error in a change of 0.63 eV, where 0.5 was allowed and predicting no change gives 1.03", "least_change_taken_as_resolved": "0.65 eV"}}, "failed": {"barrier for electrons": "an error in a change of 1.63 eV, against a bar of 0.50 and 1.60 for predicting no change"}}, "known_limit": "Against 12 measured cases on GaN and SiC, ten of this method's conduction edges were within about 0.8 eV, as often high as low. MgO's was about 3 eV too low, and that of an oxide of Al and Ti 1.5 eV too high. So a change in the barrier for electrons between insulators was no better than predicting none.", "caveats": ["By our own rule, a cell is partly crystallised if its cations' strongest Bragg peak is over half a perfect crystal's. Glassy ones have 0.15 to 0.4 of it, and some lie between.", "The hybrid's gaps of these glasses can miss those of real films by about 2 eV either way. Silica's is 9.9 eV against a measured 8.9 (Afanas'ev and Stesmans, 2000), and MgO's barriers on GaN are 2.3 eV for holes and 0.1 for electrons, against a measured 1.2 and 2.8 (Supardan and colleagues, 2019)."], "quench_ps": 13.8, "partly_crystallised": false, "density_g_cm3": 8.106, "optical_permittivity_zz": 4.335, "gap_ev": {"r2scan": 3.757, "hse06": 4.684, "dielectric_dependent_pbe0": 5.275, "dielectric_dependent_pbe0_with_vibrations": 5.098}, "cations": {"Hf": {"anions_around": 6.107, "median_bond_angstrom": 2.102}, "Zr": {"anions_around": 6.429, "median_bond_angstrom": 2.151}}, "largest_force_left_ev_angstrom": 0.026, "structure_from_learned_potential": {"lattice_angstrom": [[11.154, 0.0, 0.0], [0.0, 11.154, 0.0], [0.0, 0.0, 11.154]], "sites_fractional": [["O", 0.8437, 0.2484, 0.0114], ["Hf", 0.4227, 0.7466, 0.4871], ["Hf", 0.9281, 0.6475, 0.4254], ["O", 0.2769, 0.8672, 0.1982], ["Hf", 0.3198, 0.4706, 0.9779], ["O", 0.531, 0.8159, 0.3444], ["O", 0.8756, 0.0791, 0.603], ["Hf", 0.6125, 0.2633, 0.6728], ["O", 0.6179, 0.0769, 0.6547], ["O", 0.5272, 0.4855, 0.932], ["Hf", 0.0991, 0.1974, 0.9513], ["O", 0.5857, 0.6295, 0.7328], ["O", 0.4246, 0.3419, 0.0725], ["O", 0.5167, 0.4406, 0.3041], ["Zr", 0.4393, 0.5308, 0.7012], ["Hf", 0.2226, 0.7096, 0.7647], ["O", 0.6506, 0.8937, 0.7922], ["N", 0.4961, 0.5728, 0.494], ["Hf", 0.9565, 0.9322, 0.5295], ["O", 0.3143, 0.4118, 0.8035], ["O", 0.2528, 0.4143, 0.3027], ["Hf", 0.1774, 0.8176, 0.356], ["O", 0.3978, 0.5775, 0.1127], ["O", 0.7061, 0.855, 0.1435], ["N", 0.455, 0.3594, 0.6059], ["O", 0.9643, 0.4697, 0.1375], ["O", 0.3326, 0.6245, 0.8669], ["O", 0.3185, 0.6821, 0.3392], ["O", 0.3588, 0.0781, 0.6781], ["O", 0.1787, 0.1798, 0.7846], ["Hf", 0.1027, 0.5108, 0.2506], ["Zr", 0.3077, 0.2557, 0.2098], ["Zr", 0.0485, 0.1984, 0.6291], ["N", 0.7687, 0.6245, 0.5199], ["O", 0.8105, 0.6691, 0.2897], ["O", 0.0393, 0.3584, 0.8895], ["O", 0.333, 0.86, 0.7619], ["Zr", 0.5316, 0.1896, 0.9901], ["O", 0.3109, 0.6386, 0.6242], ["Hf", 0.8445, 0.0665, 0.0525], ["O", 0.4878, 0.2366, 0.8223], ["O", 0.7245, 0.1895, 0.8147], ["O", 0.8014, 0.8817, 0.4458], ["O", 0.099, 0.8517, 0.7962], ["O", 0.2122, 0.2958, 0.048], ["Hf", 0.5513, 0.4733, 0.1203], ["Hf", 0.2094, 0.9951, 0.759], ["O", 0.6594, 0.0682, 0.039], ["O", 0.8631, 0.86, 0.6788], ["Hf", 0.4939, 0.9615, 0.7172], ["Hf", 0.8166, 0.3637, 0.1517], ["O", 0.5961, 0.6362, 0.2111], ["Hf", 0.0154, 0.1104, 0.2804], ["Zr", 0.88, 0.3411, 0.4426], ["N", 0.9948, 0.4795, 0.3998], ["Hf", 0.7896, 0.0315, 0.751], ["O", 0.6898, 0.2748, 0.5043], ["O", 0.6338, 0.2939, 0.1407], ["Hf", 0.6877, 0.5522, 0.8694], ["Zr", 0.9315, 0.7889, 0.8477], ["O", 0.6625, 0.7123, 0.9691], ["N", 0.7437, 0.4144, 0.3243], ["O", 0.8525, 0.4755, 0.8983], ["O", 0.0681, 0.6303, 0.8239], ["Hf", 0.3933, 0.4243, 0.4352], ["Hf", 0.4319, 0.731, 0.2048], ["O", 0.4673, 0.8394, 0.0623], ["O", 0.9559, 0.147, 0.8141], ["Hf", 0.6259, 0.8931, 0.9741], ["O", 0.1698, 0.5342, 0.0601], ["Hf", 0.7714, 0.6872, 0.1164], ["Hf", 0.7099, 0.7403, 0.6442], ["O", 0.6965, 0.4031, 0.7513], ["Hf", 0.6115, 0.2635, 0.3384], ["Hf", 0.8606, 0.3141, 0.8188], ["Hf", 0.0158, 0.5269, 0.9609], ["O", 0.4775, 0.0079, 0.9104], ["O", 0.7244, 0.5108, 0.0698], ["O", 0.2006, 0.2911, 0.58], ["O", 0.4275, 0.2528, 0.3608], ["Hf", 0.6557, 0.5686, 0.3796], ["O", 0.1014, 0.0183, 0.6168], ["O", 0.5426, 0.8305, 0.5969], ["Hf", 0.6997, 0.9311, 0.3105], ["O", 0.0505, 0.9533, 0.3657], ["N", 0.8422, 0.9375, 0.9218], ["O", 0.9212, 0.69, 0.0114], ["O", 0.0049, 0.1955, 0.4475], ["Hf", 0.3263, 0.2621, 0.7023], ["O", 0.4103, 0.118, 0.1165], ["O", 0.2822, 0.8577, 0.49], ["O", 0.8525, 0.0164, 0.2269], ["O", 0.0734, 0.6813, 0.2845], ["O", 0.8054, 0.6724, 0.7826], ["O", 0.021, 0.1061, 0.0883], ["O", 0.19, 0.1397, 0.2547], ["Zr", 0.3372, 0.969, 0.0572], ["O", 0.6317, 0.0888, 0.3245], ["O", 0.9166, 0.3271, 0.6391], ["O", 0.0405, 0.7663, 0.5052], ["O", 0.8997, 0.254, 0.2664], ["O", 0.2095, 0.0257, 0.9453]]}, "structure_after_r2scan": {"lattice_angstrom": [[11.148, -0.15, 0.305], [-0.15, 11.307, -0.002], [0.305, -0.002, 10.893]], "sites_fractional": [["O", 0.8425, 0.2494, 0.0134], ["Hf", 0.4115, 0.7484, 0.4916], ["Hf", 0.9234, 0.6399, 0.4259], ["O", 0.2732, 0.8659, 0.1956], ["Hf", 0.3278, 0.4684, 0.9779], ["O", 0.5238, 0.8217, 0.3438], ["O", 0.8803, 0.0864, 0.592], ["Hf", 0.6204, 0.2632, 0.6751], ["O", 0.6299, 0.0786, 0.659], ["O", 0.532, 0.4847, 0.9352], ["Hf", 0.1031, 0.2028, 0.9445], ["O", 0.5897, 0.6297, 0.7324], ["O", 0.4272, 0.3385, 0.0732], ["O", 0.5123, 0.4308, 0.3143], ["Zr", 0.4426, 0.5378, 0.6933], ["Hf", 0.231, 0.7163, 0.7822], ["O", 0.6524, 0.892, 0.7889], ["N", 0.4775, 0.5708, 0.5002], ["Hf", 0.9517, 0.9334, 0.5237], ["O", 0.321, 0.4122, 0.7994], ["O", 0.246, 0.4042, 0.2966], ["Hf", 0.1736, 0.8154, 0.3574], ["O", 0.3987, 0.5744, 0.1185], ["O", 0.7017, 0.8532, 0.1523], ["N", 0.475, 0.3515, 0.5969], ["O", 0.9647, 0.4695, 0.1382], ["O", 0.3422, 0.623, 0.8691], ["O", 0.3137, 0.6872, 0.3418], ["O", 0.3673, 0.0787, 0.6725], ["O", 0.1763, 0.1833, 0.7651], ["Hf", 0.1055, 0.5081, 0.2466], ["Zr", 0.3073, 0.25, 0.2039], ["Zr", 0.0529, 0.1978, 0.6178], ["N", 0.7593, 0.6232, 0.5235], ["O", 0.8113, 0.6604, 0.2906], ["O", 0.0397, 0.3596, 0.886], ["O", 0.3351, 0.8697, 0.7778], ["Zr", 0.5452, 0.1882, 0.9873], ["O", 0.3062, 0.6497, 0.6331], ["Hf", 0.8378, 0.0679, 0.0588], ["O", 0.485, 0.2371, 0.8217], ["O", 0.717, 0.189, 0.8313], ["O", 0.7812, 0.88, 0.4651], ["O", 0.1011, 0.8567, 0.8021], ["O", 0.2143, 0.2998, 0.0394], ["Hf", 0.5485, 0.4704, 0.1287], ["Hf", 0.2103, 0.9977, 0.749], ["O", 0.656, 0.0628, 0.0526], ["O", 0.8685, 0.8721, 0.685], ["Hf", 0.4984, 0.9646, 0.7194], ["Hf", 0.8144, 0.3659, 0.1551], ["O", 0.5909, 0.6334, 0.2219], ["Hf", 0.0165, 0.108, 0.2722], ["Zr", 0.8791, 0.3321, 0.4403], ["N", 0.9905, 0.4764, 0.4006], ["Hf", 0.7937, 0.0371, 0.7516], ["O", 0.7008, 0.2633, 0.5035], ["O", 0.6321, 0.2913, 0.1471], ["Hf", 0.6926, 0.5542, 0.8652], ["Zr", 0.9307, 0.7917, 0.8497], ["O", 0.6629, 0.7121, 0.9714], ["N", 0.7395, 0.4111, 0.3303], ["O", 0.8564, 0.4792, 0.8942], ["O", 0.0707, 0.6354, 0.8213], ["Hf", 0.3698, 0.4013, 0.4462], ["Hf", 0.4323, 0.7314, 0.2027], ["O", 0.4628, 0.8426, 0.0583], ["O", 0.9514, 0.1483, 0.8076], ["Hf", 0.6296, 0.8917, 0.9762], ["O", 0.1719, 0.5344, 0.0536], ["Hf", 0.7655, 0.6884, 0.1208], ["Hf", 0.7108, 0.7528, 0.6402], ["O", 0.7059, 0.4002, 0.7524], ["Hf", 0.6021, 0.2613, 0.3457], ["Hf", 0.8614, 0.315, 0.8233], ["Hf", 0.0174, 0.5277, 0.9581], ["O", 0.4888, 0.0133, 0.9098], ["O", 0.7236, 0.5109, 0.0741], ["O", 0.2346, 0.3094, 0.5608], ["O", 0.4132, 0.2427, 0.3578], ["Hf", 0.6486, 0.5606, 0.3886], ["O", 0.0977, 0.0201, 0.6101], ["O", 0.537, 0.8294, 0.5985], ["Hf", 0.6881, 0.9325, 0.3221], ["O", 0.0497, 0.9535, 0.3575], ["N", 0.8362, 0.939, 0.927], ["O", 0.9201, 0.6904, 0.0128], ["O", 0.0253, 0.2037, 0.4342], ["Hf", 0.3405, 0.2624, 0.7015], ["O", 0.4154, 0.117, 0.1135], ["O", 0.2716, 0.8567, 0.498], ["O", 0.8499, 0.0144, 0.236], ["O", 0.0773, 0.6755, 0.2835], ["O", 0.8092, 0.6787, 0.775], ["O", 0.0152, 0.1098, 0.0792], ["O", 0.1919, 0.1202, 0.2248], ["Zr", 0.3344, 0.9737, 0.0537], ["O", 0.6224, 0.0879, 0.3337], ["O", 0.9236, 0.3214, 0.6367], ["O", 0.0272, 0.7687, 0.5007], ["O", 0.8965, 0.2495, 0.2635], ["O", 0.2165, 0.0411, 0.9363]]}, "run_times": ["r²SCAN and HSE06 on the channel's crystal in our DFT code (4 atoms): 11 s on 16 vCPUs (Intel Xeon).", "melt, quench and vibrations of the glass with PET-MAD, 6 runs (102 atoms): 1,364 to 1,924 s each on 4 vCPUs (AMD EPYC, Intel Xeon).", "r²SCAN relaxation of the glass in our DFT code, 6 runs (102 atoms): 224 to 670 s each on 16 vCPUs (Intel Xeon).", "levels of the glass in our DFT code, once with HSE06 and twice with dielectric-dependent PBE0, 6 runs (102 atoms): 634 to 1,462 s each on 16 vCPUs (Intel Xeon).", "melt and quench of the insulator on the channel with PET-MAD, 10 runs (281 atoms): 1,383 to 2,336 s each on 16 vCPUs (AMD EPYC, Intel Xeon).", "r²SCAN relaxation of the stack in our DFT code, 10 runs (371 atoms): 406 to 1,222 s each on 16 vCPUs (Intel Xeon)."]}